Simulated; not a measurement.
{"formula": "CaNi4AsP2", "space_group": "P4/mmm", "property": "electric field gradients and quadrupole couplings", "method": {"name": "r²SCAN", "program": "our DFT code", "known_error": "In our tests on 74 crystals, 83 quadrupole couplings of various elements lay typically 10% from the measured ones, and within 25% four times in five, though small ones can be far off."}, "notes": ["The gradients are for atoms at rest. Vzz is the tensor's principal value of largest size. A coupling is the size of eQVzz/h, for the isotope's tabulated quadrupole moment Q (Stone, IAEA, INDC(NDS)-0833, 2021).", "The gradient at Ni is less sure than the known error says. In our repeats of gradients over 0.3 × 10²¹ V/m² that passed our other checks, our DFT code's and VASP's sizes differed by over a quarter at 17 of 48 sites of Ni and 12 of 44 of Ir, against 4% of all others."], "caution": "Some of these results are doubtful; see the notes after them.", "values": {"sites": {"Ca": {"Vzz_1e21_V_per_m2": -0.72, "asymmetry": 0.0, "isotope": "43Ca", "quadrupole_coupling_size_MHz": 0.708, "highest_NQR_line_MHz": 0.152}, "Ni": {"Vzz_1e21_V_per_m2": -3.05, "asymmetry": 0.42, "isotope": "61Ni", "quadrupole_coupling_size_MHz": 11.9, "highest_NQR_line_MHz": 6.14}, "As": {"Vzz_1e21_V_per_m2": 5.22, "asymmetry": 0.0, "Vzz_axis": "along c", "isotope": "75As", "quadrupole_coupling_size_MHz": 39.2, "highest_NQR_line_MHz": 19.6}, "P": {"Vzz_1e21_V_per_m2": 6.22, "asymmetry": 0.0}}}, "structure": {"cell": {"a": 3.898, "c": 7.258}, "sites": [["Ca", "1a", 0, 0, 0], ["Ni", "4i", 0, 0.5, 0.3138], ["As", "1b", 0, 0, 0.5], ["P", "2h", 0.5, 0.5, 0.1611]], "relaxed_in": "r²SCAN", "starting_structure": "a calculated one from the Alexandria database"}, "ground_state": {"method": "r²SCAN", "program": "our DFT code", "energy_above_hull_meV_per_atom": 73, "magnetic_order": "none"}, "notes_on_the_results": {"notes": ["By Löwdin's projections, As's p orbital along the axis of Vzz holds 1.25 electrons, and the two across it 1.34 each on average. These counts move charge from anions to cations, so they compare only between sites with like neighbours, and to about 0.03 electron. In our tests an imbalance of under 0.2 electron followed the gradient poorly.", "At Ca, Ni and P, a coarser mesh of k-points may change the gradient by up to a quarter, or by 0.04 × 10²¹ V/m² where it is small."]}, "run_times": {"this_property": ["Our DFT code, r²SCAN single point with electric field gradients (8 atoms, 3,584 k-points): 15 s on 16 vCPUs (AMD EPYC).", "Our DFT code, r²SCAN single point with electric field gradients (8 atoms, 1,690 k-points): 29 s on 4 vCPUs (AMD EPYC).", "Our DFT code, r²SCAN single point (8 atoms, 810 k-points): 18 s on 4 vCPUs (AMD EPYC).", "Together these used 7.1 vCPU-minutes."]}}